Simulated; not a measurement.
{"formula": "ScNbO4", "space_group": "C2/m", "property": "a calculation that gave no result", "of": {"calculation": "a search for hops corrected by DFT", "settings": {"ion": "Sc", "by": "interstitial", "directions": 1}}, "method": {"name": "a search for hops corrected by DFT, for the crystal as relaxed in r²SCAN", "program": "UPET 0.3.1, and the DFT code"}, "notes": ["The remaining notes are on the crystal's structure and ground state.", "In a wide-gap oxide of Ti, V, Nb, Ta, Mo or W, the gap in r²SCAN is typically 0 to 15% below the measured edge of absorption, by our tests."], "structure": {"cell": {"a": 12.87, "b": 3.901, "c": 6.855, "beta": 107.11}, "sites": [["Sc", "4i", 0.1982, 0, 0.3022], ["Nb", "4i", 0.1015, 0, 0.7195], ["O", "4i", 0.0517, 0, 0.3658], ["O", "4i", 0.1358, 0, 0.9945], ["O", "4i", 0.25, 0, 0.6445], ["O", "4i", 0.3698, 0, 0.3013]], "relaxed_in": "r²SCAN", "starting_structure": "a calculated one from the Open Quantum Materials Database"}, "ground_state": {"method": "r²SCAN", "program": "dft", "energy_above_hull_meV_per_atom": 21, "magnetic_order": "none"}, "notes_on_the_results": {"notes": ["No barrier is given for interstitial Sc, since one candidate hop's saddle wasn't reached or wasn't sought, and the learned potential's rough energy halfway along it, 1.59 eV in this supercell, leaves open that this hop gives a lower path, once 0.43 eV is allowed for that energy's error. The search ran in the learned potential PET-OMat, in a supercell of 72 atoms that repeats every 9.8 Å, with the crystal's lattice held. The interstitial is made by adding Sc³⁺, against a uniform background charge. A real interstitial may take a lower charge than that. As the potential relaxes it in this supercell, without DFT, the interstitial can rest in several forms. Form A is at (0.01, 0.50, 0.10), with 6 O at 2.17 to 2.26 Å, 2 more O at 2.71 to 3.05 Å, 2 Nb at 3.01 Å and 2 Sc at 3.14 Å. Form B, which is 0.59 eV higher, is at (0.17, 0.50, 0.00), with 5 O at 2.03 to 2.14 Å, 3 Nb at 2.86 to 3.05 Å and 3 Sc at 2.92 to 3.12 Å. Energies are counted from the interstitial's lowest form, and the potential's values, in the same supercell, are in brackets. Those values, all of the potential's other figures below and the lengths of the hops come from structures that the potential relaxed and DFT didn't. The interstitial's hops calculated in r²SCAN are one from form A to form A, of 5.62 Å along c, with its saddle at 1.64 eV (1.29); one from form A to form A, of 4.10 Å, at 1.82 eV (1.41); one from form A to form A, of 3.90 Å along b, at 1.82 eV (1.41). The potential's own energies, on structures that it relaxed and DFT didn't, give 1.29 eV in this supercell. Taken as they stand, DFT's give a path along c at 1.64 eV. That figure is at best an upper limit, and doesn't count as a value. The path also needs 1 other kind of hop, with a lower saddle, which only the potential calculated. Within one search, any second potential only recalculates the energies, with no atom moved, and its figures aren't given here.", "The remaining notes are on the crystal's structure and ground state.", "The crystal lies 21 meV per atom above another structure of this formula, one from the Materials Project in space group P2/c."]}, "run_times": {"this_calculation": ["The learned potential PET-MAD, relaxations and nudged elastic bands for an interstitial's hops, then single points of the smaller cell in PET-OMat (73 atoms, at least 26 paths, minima and saddles relaxed again with 289 atoms): 4.2 h on 16 vCPUs (AMD EPYC).", "The learned potential PET-OMat, relaxations and nudged elastic bands for an interstitial's hops, then single points of the smaller cell in PET-MAD (73 atoms, at least 24 paths, minima and saddles relaxed again with 289 atoms): 4.0 h on 16 vCPUs (AMD EPYC).", "The learned potential PET-OMat, finite-difference Hessian to precondition DFT's steps, 4 runs (73 atoms): 44 to 77 s each on 4 vCPUs (AMD EPYC), summing to 4.1 min.", "r²SCAN single point, 24 runs (73 atoms, 1 k-point, charged cell): 15 to 30 s each on 4 vCPUs (AMD EPYC), summing to 8.2 min.", "Together these used 132 vCPU-hours."]}}